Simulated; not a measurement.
{"formula": "Sr2YCu2AlO7", "space_group": "Ima2", "property": "piezoelectric response", "method": {"name": "r²SCAN, from the Berry phases and stresses of strained cells, the Born charges and the vibrations at Γ, at 0 K, with those charges from Berry phases, and with the electronic permittivity in HSE06, in its magnetic order", "program": "dft", "known_error": "In our tests of r²SCAN on three crystals like wurtzite, d₃₃ was 2 to 20% from the measured one, and a soft crystal's coefficients, or those whose electrons' and atoms' parts largely cancel, can be much further off; none of those tests was on a magnet."}, "notes": ["Perturbation theory here doesn't take r²SCAN with spin, so the electronic permittivity, on which k² and g rest in part, is HSE06's. In our tests HSE06's electronic permittivity was 5% below the measured one in MnO, and 7 to 25% below PBEsol+U's in four oxides.", "The coefficients are the independent ones of one domain, in Voigt's notation, with x along a and y in the plane of a and b. e is for a held strain, and d for a free crystal. Both change sign in the inverted crystal.", "The remaining notes are on the crystal's structure and ground state.", "A non-collinear magnetic order, of which none was calculated, may be lower.", "r²SCAN can choose the wrong magnetic order, or give one to a crystal that really has none."], "caution": "The crystal's structure or ground state is in some doubt; see the notes after the results.", "values": {"largest_longitudinal_e_C_per_m2": 0.59, "largest_longitudinal_d_pC_per_N": 2.8, "largest_shear_d_pC_per_N": 4.9, "size_of_hydrostatic_d_pC_per_N": 0.3, "largest_longitudinal_g_mV_m_per_N": 18.5, "largest_thickness_coupling_k2_percent": 0.9, "largest_shear_thickness_coupling_k2_percent": 1.1, "largest_clamped_film_e31f_C_per_m2": 0.41, "largest_harvesting_figure_GPa": 1.2, "e_C_per_m2": {"e15": 0.17, "e24": 0.05, "e31": 0.25, "e32": -0.11, "e33": -0.59}, "d_pC_per_N": {"d15": 3.3, "d24": 0.7, "d31": 2.7, "d32": -0.2, "d33": -2.8}, "elastic_constants_GPa": {"C11": 173, "C12": 74.8, "C13": 71.2, "C22": 252, "C23": 90.2, "C33": 277, "C44": 73.1, "C55": 51.4, "C66": 54.5}}, "structure": {"cell": {"a": 22.528, "b": 5.487, "c": 5.359}, "sites": [["Sr", "8c", 0.1528, 0.0173, 0], ["Y", "4a", 0, 0, 0.0027], ["Cu", "8c", 0.0729, -0.0006, 0.5035], ["Al", "4b", 0.25, 0.5742, 0.9665], ["O", "4b", 0.25, 0.6476, 0.6407], ["O", "8c", 0.0626, 0.2451, 0.249], ["O", "8c", 0.0659, 0.7459, 0.2578], ["O", "8c", 0.1799, 0.0514, 0.5239]], "relaxed_in": "r²SCAN", "starting_structure": "a calculated one from the Materials Project"}, "ground_state": {"method": "r²SCAN", "program": "dft", "energy_above_hull_meV_per_atom": 7, "magnetic_order": "antiferromagnetic"}, "notes_on_the_results": {"notes": ["The longitudinal e is largest in size along c, at −0.59 C/m². Of that, +0.13 comes from the electrons with the atoms held, and −0.72 from the atoms' shifts, to which the vibration at 115 cm⁻¹ (53% Sr, 31% O and 13% Al, by kinetic energy) gives −0.40.", "A plate's most nearly longitudinal thickness vibration has a coupling k² of up to 0.9%, with the plate's normal along c. Along it, the static permittivity with the cell held is 16.6, and the stiffness against stretching is 277 GPa. A shear thickness vibration's k² is up to 1.1%, with the normal along (x, y, z) = (0.59, 0.00, 0.81). Its motion is along (x, y, z) = (0.91, 0.00, −0.41), with an e of 0.32 C/m² in size and a stiffness at zero field of 67.8 GPa. The static permittivity along that normal is 14.9.", "In a film that its substrate holds in the plane, the transverse coefficient e₃₁,f, which is the charge on its faces for a stretch in the plane, is up to 0.41 C/m² in size, with the film's normal along c. With that normal, e₃₁,f is +0.41 C/m² for a stretch along (x, y, z) = (1.00, 0.00, 0.00), against +0.09 for one across that. Of the +0.41, −0.10 comes from the electrons with the atoms held, and +0.51 from the atoms' shifts, which follow the vibration at 115 cm⁻¹ (53% Sr, 31% O and 13% Al, by kinetic energy). The harvesting figure e₃₁,f²/ε is up to 1.2 GPa, with the normal along (x, y, z) = (0.92, 0.00, 0.39), where e₃₁,f is 0.37 C/m² in size and the film's relative permittivity is 12.5.", "In size, the largest longitudinal d is 2.8 pC/N, along c. The largest voltage coefficient g of a plate with electrodes on its faces, which is d over the free crystal's permittivity, both along its normal, is 18.5 mV m/N, along c. The largest shear coefficient of any cut is 4.9 pC/N in size, with the field along (x, y, z) = (0.52, 0.00, 0.85), and the shear in a plane that contains the field. The hydrostatic coefficient, which is the polarisation that an equal pressure on all sides gives, is 0.3 pC/N in size. For a field along the polar axis, in whichever sense gives the larger result, the least of the three principal strain coefficients is −2.7 pC/N.", "For comparison, the crystal was relaxed again and calculated wholly in PBEsol, with a U of 7 eV on Cu. Its volume there is 0.7% smaller. Its gap on the k-mesh is then 0.89 eV. That gives a largest longitudinal e of 0.84 C/m² and d of 3.7 pC/N. That relaxation, and any run in PBEsol with phonons or Berry phases, count in this record's times, but not in its values.", "The remaining notes are on the crystal's structure and ground state.", "Without a U, the gap in r²SCAN of a compound with moments on an open d shell can be several times too narrow."]}, "run_times": {"this_property": ["r²SCAN finite-difference Γ-point phonons with their ground state (26 atoms, 64 k-points, spin-polarised): 42 min on 16 vCPUs (Intel Xeon).", "r²SCAN single point with Berry-phase polarisation, 49 runs (26 atoms, spin-polarised): from 63 s to 6.6 min (both of those: 7×7×7 k-mesh) on 16 vCPUs, summing to 2.8 h.", "HSE06 single point (26 atoms, 25 k-points, spin-polarised): 2.2 min on 16 vCPUs (Intel Xeon).", "HSE06 DFPT permittivity and Born charges with their ground state (26 atoms, 25 k-points, further k-points of its own for the field's response, spin-polarised): 24 min on 32 vCPUs (Intel Xeon).", "PBEsol+U single point, 2 runs (26 atoms, 25 k-points, spin-polarised): 28 to 45 s each on 4 vCPUs (Intel Xeon).", "PBEsol+U single point (26 atoms, 147 k-points, spin-polarised): 90 s on 16 vCPUs (Intel Xeon).", "PBEsol+U search for the lowest filling of the orbitals (26 atoms, 9 k-points, spin-polarised, light settings): 27 s on 4 vCPUs (Intel Xeon).", "PBEsol+U relaxation (26 atoms, 25 k-points, spin-polarised, 7 steps): 25 s on 16 vCPUs (Intel Xeon).", "PBEsol+U single point with band energies, 3 runs (26 atoms, 147 k-points, spin-polarised): from 71 s (bands at 15 k-points) to 1.9 min (bands at 46 k-points) on 16 vCPUs (Intel Xeon), summing to 4.9 min.", "PBEsol+U DFPT Γ-point phonons, permittivity and Born charges with their ground state (26 atoms, 64 k-points, further k-points of its own for the field's response, spin-polarised): 16 min on 16 vCPUs (Intel Xeon).", "PBEsol+U single point with Berry-phase polarisation, 7 runs (26 atoms, 6×6×6 k-mesh, spin-polarised): 53 s to 3.2 min each on 16 vCPUs (Intel Xeon), summing to 14 min.", "Together these used 80 vCPU-hours."]}}